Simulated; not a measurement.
{"formula": "Sc2O2Te", "space_group": "P6_3/mmc", "property": "relaxed structure and formation energy", "method": {"name": "r²SCAN", "program": "dft", "known_error": "On oxides and halides in our tests, it missed measured formation enthalpies by 0.07 eV per atom and volumes by 1% on average. Its competing phases and elements may have used any of our builds. Put on one zero, their energies agreed within 0.13 meV per atom in nine of ten, but about one magnetic run in fifty ended in another state."}, "notes": ["A learned potential took the relaxation's first steps, and DFT finished it. No distortion of lower symmetry was looked for, except any that an order of spins or orbitals brings, so the crystal may be unstable against one.", "The values with spin–orbit coupling rest on a further run, with no atom moved. All the others leave it out.", "The hull is built from a list of measured and predicted phases of these elements, in the same method. Most of those were relaxed by a learned potential and then loosely by DFT, which in a few left the potential's cell as it was.", "In our tests the cohesive energies of 22 transition metals missed by 0.4 eV per atom on average, and a compound carries its elements' errors in proportion.", "The formation energy is relative to hcp Sc (ferromagnetic in r²SCAN, unlike the real metal; the moments lower that metal by about 40 meV per Sc atom), O₂ molecules and trigonal Te."], "caution": "Some of these results are doubtful; see the notes after them.", "values": {"formation_energy_eV_per_atom": -2.95, "energy_above_hull_meV_per_atom": 102, "cohesive_energy_eV_per_atom": 6.15, "band_gap_eV": 0.0, "states_at_fermi_level_per_eV_per_atom": 0.017, "unenhanced_sommerfeld_coefficient_mJ_per_K2_per_mol_of_atoms": 0.04, "density_g_per_cm3": 5.22, "volume_Å3_per_atom": 15.86, "magnetic_order": "none", "formation_energy_with_spin_orbit_eV_per_atom": -2.947, "band_gap_with_spin_orbit_eV": 0.0, "states_at_fermi_level_with_spin_orbit_per_eV_per_atom": 0.04, "dimensions_of_bonding": 3, "is_polar": false, "nearest_neighbours_Å": {"Sc–O": 2.1, "Sc–Te": 2.99}, "neighbours": {"Sc": "4 O (1 at 2.10 and 3 at 2.17 Å) and 3 Te at 2.99 Å", "O": "4 Sc (1 at 2.10 and 3 at 2.17 Å)", "Te": "6 Sc at 2.99 Å"}, "shortest_distances_of_other_pairs_Å": {"Sc–Sc": 3.33}, "lowest_mixture_of_other_formulas": [{"formula": "Sc2O3", "space_group": "Ia-3", "share_of_atoms": 0.667, "formation_energy_eV_per_atom": -3.857, "structure_is_from": "the Materials Project"}, {"formula": "Sc2Te3", "space_group": "Fddd", "share_of_atoms": 0.333, "formation_energy_eV_per_atom": -1.443, "structure_is_from": "the Materials Project"}], "energy_above_that_mixture_meV_per_atom": 102}, "structure": {"cell": {"a": 3.669, "c": 13.609}, "sites": [["Sc", "4f", "1/3", "2/3", 0.0944], ["O", "4f", "1/3", "2/3", 0.5599], ["Te", "2b", 0, 0, 0.25]], "relaxed_in": "r²SCAN", "before_relaxation": {"source": "a calculated one from the Alexandria database", "space_group": "P6_3/mmc", "cell": {"a": 3.677, "c": 13.753}, "sites": [["Sc", "4f", "1/3", "2/3", 0.0942], ["O", "4f", "1/3", "2/3", 0.5605], ["Te", "2b", 0, 0, 0.25]]}}, "notes_on_the_results": {"notes": ["The states at the Fermi level are averaged over about 0.1 eV. The mesh of k-points doesn't resolve so few, so they and the Sommerfeld coefficient are only rough.", "Through its 4 O and 3 Te, Sc shares a face with 1 Sc, edges with 9 Sc, and corners with 6 Sc.", "Another structure of this formula, one built by analogy with a form of Y₂O₂Te, in space group I4/mmm, lies 55 meV per atom below the crystal. That structure has a formation energy of −3.005 eV per atom and 16.2 Å³ per atom, and is listed with 5 atoms in its primitive cell. On its own mesh of k-points, that structure's gap is 0.4 eV in r²SCAN (a full calculation, which looks between those k-points, may find it up to 1 eV narrower, or closed).", "The relaxed crystal is itself among the listed phases, one built by analogy with a form of Sc₂O₂S.", "No moments survive from a start with parallel spins.", "Any gap is under 0.05 eV, as the valence and conduction bands touch or nearly do.", "With spin–orbit coupling it has no gap, as the valence and conduction bands overlap by at least 0.19 eV.", "Its bands, in r²SCAN, touch or overlap only slightly, and that functional can close a real gap."]}, "run_times": {"relaxation_and_ground_state": ["The learned potential PET-MAD, first guess at the structure, which DFT may not use (10 atoms): 16 s on 4 vCPUs (Intel Xeon).", "r²SCAN single point, 5 runs (10 atoms): from 9 s (98 k-points, light settings) to 18 s (400 k-points) on 4 vCPUs (Intel Xeon), summing to 66 s.", "r²SCAN relaxation (10 atoms, 192 k-points, 5 steps): 16 s on 4 vCPUs (Intel Xeon).", "r²SCAN single point with band energies, 3 runs (10 atoms, 243 k-points): from 11 s (bands at 12 k-points) to 21 s (bands at 91 k-points) on 4 vCPUs (Intel Xeon), summing to 43 s.", "r²SCAN single point with band energies (10 atoms, 243 k-points, bands at 410 k-points): 14 s on 16 vCPUs (Intel Xeon).", "r²SCAN single point with density of states (10 atoms, 192 k-points, 1,536-point k-mesh for the density of states): 22 s on 4 vCPUs (Intel Xeon).", "r²SCAN+SOC single point with density of states (10 atoms, 192 k-points, 1,536-point k-mesh for the density of states): 17 s on 16 vCPUs (Intel Xeon).", "r²SCAN+SOC single point with band energies (10 atoms, 192 k-points, bands at 10 k-points): 8 s on 16 vCPUs (Intel Xeon).", "Together these used 21 vCPU-minutes."]}}